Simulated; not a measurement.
{"material": "amorphous Ge₃₄Te₄₀Se₂₆", "family": "infrared chalcogenide glasses", "design": {"base": "Se", "second": "Ge", "second_percent": 34, "third": "Te", "third_percent": 40, "fourth": null, "fourth_percent": 0}, "nominal_atomic_percent": {"Ge": 34.0, "Se": 26.0, "Te": 40.0}, "method": "One cell of this glass, which learned potentials quenched from the melt and DFT then relaxed. One cell's values scatter about the glass's. The melts were cooled under a load, which was chosen to bring six trial glasses near their measured densities. So fast a quench leaves more disorder than a real glass has, and the composition may really crystallise or unmix. VASP then calculated the cells in r²SCAN+rVV10 at one k-point, without spin. A cell counts as relaxed if no force is over 0.15 eV/Å. A learned potential proposes how the ions follow a strain or a field, and directions in which it slides are pinned. That can leave one cell's modulus a fifth too high. The moduli are Voigt's averages, an upper bound. Neighbours are counted within 0.4 Å of the sum of their covalent radii but not across four-membered rings, and their means are over the atoms. The mean bond length averages each kind of bond's median. The formation energy is from the elements' crystals and molecules, whose runs had their own cutoff and k-meshes, with no correction. The electrons' responses are plain r²SCAN's. The spectrum is of independent electrons on a finer mesh, with the empty bands raised by HSE06's shift. Tauc's line is fitted where α is 100,000 to 400,000 per cm. The index is at 1550 nm, from that spectrum alone. The index leaves out the defects' absorption, below the Tauc gap or under 0.25 eV in r²SCAN. A nearly gapless cell's index can be a fifth from the others'.", "check_against_measurements": {"summary": "Against measurements on chalcogenide films and glasses, this method's mean error, and its root-mean-square error in a change, were: density 3% low and 4% (32 cases, and 1 with no value); Young's modulus 14% low and 20% (32 cases); index 7% high and 11% (18 cases); dielectric constant κ 4% high and 24% (8 cases, and 2 with no value); Tauc gap 22% low and 29% (27 cases). Over amorphous materials of all sorts, they were 1% high and 2% for 50 bond lengths, and 1% high and 13% for 53 coordination numbers. Between like materials the Tauc gap did no better than predicting no change. There were too few cases to judge dielectric constant κ. No formation energy or thermal conductivity was compared.", "properties": {"density": {"bar": "met", "least_change_taken_as_resolved": "10%"}, "Young's modulus": {"bar": "missed, with an error in a change of 20%, against a bar of 13% and 44% for predicting no change", "least_change_taken_as_resolved": "22%"}, "refractive index": {"bar": "missed, with an error in a change of 11%, against a bar of 3.5% and 22% for predicting no change", "least_change_taken_as_resolved": "13%"}, "mean bond length": {"bar": "missed, with an error in a change of 2.7% among films, against a bar of 2% and 22% for predicting no change", "least_change_taken_as_resolved": "4%"}, "mean coordination number": {"bar": "missed, with an error in a change of 13% (15% among films), against a bar of 10% and 69% for predicting no change", "least_change_taken_as_resolved": "17%"}}, "failed": {"Tauc gap, between like materials": "an error in a change of 29%, against a bar of 9% and 24% for predicting no change"}}, "atoms_in_the_cell": {"Ge": 34, "Se": 26, "Te": 40}, "density_g_per_cm3": 4.872, "youngs_modulus_gpa": 19.114, "mean_coordination": 2.66, "mean_bond_length_angstrom": 2.531, "formation_energy_ev_per_atom": -0.048, "bulk_modulus_gpa": 13.772, "shear_modulus_gpa": 7.533, "failures": [], "structure_from_the_learned_potential": {"cubic_cell_side_angstrom": 14.745, "positions_angstrom": {"Ge": [[0.974, 6.82, 14.523], [3.027, 12.532, 6.083], [1.294, 14.506, 13.462], [10.247, 9.405, 2.883], [5.874, 9.277, 0.763], [6.259, 14.451, 2.224], [13.62, 6.143, 3.033], [8.592, 0.739, 5.343], [8.564, 14.305, 11.775], [10.266, 9.374, 13.692], [6.477, 12.427, 14.164], [2.465, 9.415, 5.179], [10.037, 4.595, 8.76], [3.89, 8.266, 12.54], [13.8, 14.093, 1.501], [12.518, 13.422, 12.758], [5.935, 1.692, 13.555], [0.188, 2.749, 0.581], [1.055, 10.503, 8.585], [9.014, 8.063, 7.985], [1.968, 13.885, 9.906], [4.908, 4.307, 11.362], [4.345, 0.93, 5.277], [3.193, 7.794, 1.469], [6.502, 11.334, 11.928], [0.427, 6.906, 7.576], [6.656, 2.99, 2.719], [12.085, 13.969, 4.656], [9.08, 7.426, 14.691], [11.897, 4.818, 0.419], [11.737, 2.004, 7.26], [1.559, 6.376, 11.099], [10.59, 10.54, 5.964], [7.03, 6.25, 6.595]], "Se": [[5.326, 8.423, 2.86], [11.112, 4.254, 6.687], [0.078, 5.519, 9.498], [1.022, 11.172, 6.1], [13.065, 3.16, 13.892], [13.499, 12.616, 3.325], [9.274, 7.331, 2.293], [4.609, 1.658, 2.973], [6.846, 13.234, 10.516], [14.615, 1.335, 2.459], [10.003, 10.173, 8.237], [7.561, 1.607, 1.003], [0.75, 12.897, 0.394], [4.756, 13.722, 0.395], [1.466, 8.614, 11.81], [6.758, 7.616, 14.032], [2.12, 1.848, 14.236], [2.431, 14.367, 4.713], [7.367, 11.025, 1.125], [8.53, 13.627, 14.045], [3.692, 9.838, 14.675], [9.219, 6.927, 5.888], [10.192, 6.784, 9.635], [3.748, 6.041, 10.177], [14.156, 0.306, 12.128], [1.264, 5.003, 12.946]], "Te": [[13.418, 1.299, 5.474], [2.898, 7.652, 7.112], [13.216, 2.261, 9.327], [3.619, 2.732, 6.987], [12.129, 9.197, 11.828], [8.193, 3.222, 4.805], [13.625, 8.95, 7.98], [5.054, 4.23, 13.924], [9.937, 14.524, 3.31], [9.516, 0.756, 7.775], [13.728, 11.068, 13.044], [12.132, 8.884, 4.659], [4.735, 1.811, 10.511], [7.419, 4.11, 8.284], [2.059, 3.935, 4.94], [11.903, 12.585, 6.796], [14.512, 12.883, 9.039], [8.565, 10.74, 4.405], [6.397, 14.217, 6.05], [11.587, 14.474, 0.224], [10.979, 3.089, 10.701], [9.615, 5.029, 13.856], [4.607, 10.854, 4.87], [11.745, 4.185, 2.878], [6.116, 5.502, 2.317], [3.99, 13.22, 8.386], [14.434, 4.859, 5.961], [11.19, 10.802, 0.911], [13.024, 7.171, 0.385], [1.218, 8.76, 3.032], [1.095, 4.871, 1.816], [5.15, 5.602, 4.893], [10.901, 13.673, 10.74], [2.922, 12.976, 12.171], [8.811, 10.178, 11.69], [1.919, 1.756, 10.191], [7.201, 5.385, 10.775], [4.552, 10.171, 10.761], [7.958, 2.105, 11.684], [6.44, 8.232, 8.156]]}}, "structure_relaxed_by_dft": {"cubic_cell_side_angstrom": 14.859, "positions_angstrom": {"Ge": [[1.01, 6.815, 14.643], [3.045, 12.638, 6.051], [1.299, 14.549, 13.567], [10.356, 9.465, 2.897], [5.931, 9.264, 0.783], [6.356, 14.58, 2.292], [13.837, 6.121, 3.018], [8.584, 0.753, 5.392], [8.658, 14.406, 12.01], [10.407, 9.353, 13.819], [6.538, 12.47, 14.373], [2.478, 9.525, 5.097], [10.19, 4.841, 8.812], [3.981, 8.295, 12.624], [13.929, 14.213, 1.559], [12.66, 13.476, 12.872], [5.889, 1.553, 13.473], [0.222, 2.717, 0.581], [1.135, 10.623, 8.561], [8.908, 8.23, 7.946], [2.065, 13.89, 10.024], [4.913, 4.288, 11.394], [4.33, 1.0, 5.396], [3.23, 7.791, 1.438], [6.632, 11.401, 12.119], [0.371, 7.046, 7.622], [6.704, 2.999, 2.728], [12.156, 14.123, 4.734], [9.146, 7.442, 14.838], [12.008, 4.808, 0.441], [11.736, 2.086, 7.359], [1.595, 6.434, 11.143], [10.633, 10.706, 5.987], [6.99, 6.253, 6.628]], "Se": [[5.298, 8.463, 2.899], [11.153, 4.35, 6.72], [0.007, 5.709, 9.571], [1.037, 11.278, 6.052], [13.208, 3.159, 14.017], [13.632, 12.8, 3.439], [9.284, 7.422, 2.343], [4.679, 1.649, 3.067], [6.948, 13.333, 10.736], [14.724, 1.364, 2.504], [9.811, 10.387, 8.195], [7.536, 1.637, 0.971], [0.71, 12.962, 0.408], [4.816, 13.714, 0.551], [1.604, 8.682, 11.806], [6.812, 7.592, 14.159], [2.139, 1.774, 14.371], [2.385, 14.57, 4.858], [7.469, 10.974, 1.136], [8.607, 13.668, 14.276], [3.78, 9.855, 14.734], [9.112, 7.08, 5.857], [10.231, 7.059, 9.577], [3.713, 5.939, 10.121], [14.293, 0.254, 12.207], [1.282, 5.046, 12.986]], "Te": [[13.439, 1.36, 5.577], [2.846, 7.757, 7.076], [13.255, 2.315, 9.388], [3.592, 2.855, 7.049], [12.253, 9.223, 11.903], [8.259, 3.238, 4.801], [13.742, 9.138, 8.03], [5.016, 4.133, 13.942], [10.014, 14.662, 3.376], [9.501, 0.84, 7.842], [13.864, 11.097, 13.074], [12.151, 8.95, 4.772], [4.832, 1.764, 10.527], [7.593, 4.15, 8.427], [2.034, 4.072, 4.992], [11.94, 12.751, 6.891], [14.706, 13.005, 9.036], [8.701, 10.935, 4.315], [6.351, 14.424, 6.269], [11.74, 14.555, 0.24], [11.372, 3.699, 10.835], [9.658, 4.976, 14.094], [4.611, 11.009, 4.725], [11.942, 4.184, 2.912], [6.166, 5.503, 2.326], [4.009, 13.083, 8.434], [14.518, 4.962, 5.996], [11.331, 10.811, 0.908], [13.157, 7.152, 0.356], [1.235, 8.813, 2.955], [1.239, 4.838, 1.75], [5.141, 5.541, 4.872], [10.983, 13.799, 10.911], [2.956, 12.959, 12.332], [8.998, 10.364, 11.872], [2.006, 1.63, 10.33], [7.224, 5.39, 10.882], [4.677, 10.28, 10.909], [8.086, 2.062, 11.87], [6.329, 8.222, 8.205]]}}, "run_times": ["melt and quench on a learned NEP in LAMMPS, and an anneal on PET-MAD-S 1.6, 6 runs (100 atoms): 682 to 1,798 s each on 4 vCPUs (AMD EPYC, Intel Xeon).", "r²SCAN+rVV10 relaxation in VASP, 6 runs (100 atoms): 418 to 1,902 s each on 16 vCPUs (AMD EPYC, Intel Xeon).", "r²SCAN response to a field in VASP, 4 runs (100 atoms): 1,460 to 2,860 s each on 16 vCPUs (AMD EPYC, Intel Xeon).", "r²SCAN+rVV10 force constants in VASP, 4 runs (100 atoms): 456 to 857 s each on 16 vCPUs (AMD EPYC).", "r²SCAN+rVV10 elastic constants in VASP, 6 runs (100 atoms): 778 to 1,142 s each on 16 vCPUs (AMD EPYC, Intel Xeon).", "HSE06 levels in VASP, 4 runs (100 atoms): 189 to 277 s each on 16 vCPUs (AMD EPYC, Intel Xeon).", "r²SCAN optical spectrum in VASP, 4 runs (100 atoms): 441 to 897 s each on 16 vCPUs (AMD EPYC, Intel Xeon)."]}